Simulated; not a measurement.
{"formula": "LaY3Mg4", "space_group": "P4/mmm", "property": "a calculation that gave no result", "of": {"calculation": "the spins' linear response", "settings": {"transition": "Curie", "functional": "r2SCAN"}}, "method": {"name": "the spins' linear response, for the crystal as relaxed in r²SCAN", "program": "dft"}, "caution": "The crystal's structure or ground state is in some doubt; see the notes after the results.", "structure": {"cell": {"a": 5.435, "c": 7.75}, "sites": [["La", "1a", 0, 0, 0], ["Y", "1b", 0, 0, 0.5], ["Y", "1c", 0.5, 0.5, 0], ["Y", "1d", 0.5, 0.5, 0.5], ["Mg", "4i", 0, 0.5, 0.2584]], "relaxed_in": "r²SCAN", "starting_structure": "a calculated one from the Alexandria database"}, "ground_state": {"method": "r²SCAN", "program": "dft", "energy_above_hull_meV_per_atom": 6, "magnetic_order": "ferrimagnetic"}, "notes_on_the_results": {"notes": ["The calculation in r²SCAN gave no ordering temperature. The response couldn't be completed, as happens where a moment dies on the finer mesh or the state is unstable, so there are no values.", "The remaining notes are on the crystal's structure and ground state.", "Only some starts reach its moments, and DFT often gives such a metal moments that the real one lacks, so this one's may not be real."]}, "run_times": {"this_calculation": ["r²SCAN single point (16 atoms, 36 k-points, spin-polarised, light settings): 25 s on 4 vCPUs (AMD EPYC).", "r²SCAN single point with exchange couplings, stopped by an error (16 atoms, 250 k-points, spin-polarised): 2.7 min on 16 vCPUs (AMD EPYC).", "Together these used 45 vCPU-minutes."]}}